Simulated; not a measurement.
{"formula": "Li4PtRhO6", "space_group": "C2", "property": "magnetic ground state among collinear orders", "method": {"name": "r²SCAN", "program": "dft", "known_error": "On insulators without a U in our tests, it told rightly whether a magnet has a net moment or is an antiferromagnet in 124 of 135, missed measured ordered moments by 0.4 μB on average, and gave an order to 9 of 22 that really have none. Its competing phases and elements may have used any of our builds. Put on one zero, their energies agreed within 0.13 meV per atom in nine of ten, but about one magnetic run in fifty ended in another state."}, "notes": ["The moments are spins alone, and a site's is that within a sphere whose radius is about 0.4 of its atom's shortest bond. That holds only a third to three quarters of a 4d or 5d ion's spin.", "A label such as O3 counts that element's sites, in the structure's order.", "The values with spin–orbit coupling rest on a further run, with no atom moved and the spins started along c. All the others leave it out.", "The magnetic orders were compared without spin–orbit coupling, which is strong on Rh, and can change which is lowest."], "caution": "Some of these results are doubtful; see the notes after them.", "structure": {"cell": {"a": 5.189, "b": 8.804, "c": 5.091, "beta": 110.08}, "sites": [["Li", "2a", 0, 0, 0], ["Li", "2a", 0, 0.3181, 0], ["Li", "2a", 0, 0.647, 0], ["Li", "2b", 0, 0.1508, 0.5], ["Pt", "2b", 0, 0.8211, 0.5], ["Rh", "2b", 0, 0.4867, 0.5], ["O", "4c", 0.2363, 0.6534, 0.7397], ["O", "4c", 0.2492, 0.4816, 0.2642], ["O", "4c", 0.2492, 0.8313, 0.2715]], "relaxed_in": "r²SCAN", "starting_structure": "a calculated one from the Open Quantum Materials Database"}, "values": {"magnetic_order": "antiferromagnetic", "kind_of_order_is_decided_in_this_method": true, "net_moment_μB_per_formula_unit": 0.0, "site_moments_μB": {"Pt": [0.05, -0.05], "Rh": [0.49, -0.49], "O3": [0.11, -0.11]}, "with_spin_orbit": {"sizes_of_spin_moments_μB": {"Rh": 0.47}}, "without_it_on_the_same_k_points": {"sizes_of_spin_moments_μB": {"Rh": 0.49}}, "list_of_orders": [{"order": "the ground state's order (spins opposed in all of the Rh–Rh pairs at 5.09 Å and none at 5.11 Å)", "energy_meV_per_magnetic_atom": -2.5}, {"order": "spins opposed in none of the Rh–Rh pairs at 5.09 Å and half at 5.11 Å", "energy_meV_per_magnetic_atom": -0.4}, {"order": "spins opposed in all of the Rh–Rh pairs at 5.09 Å and all at 5.11 Å", "energy_meV_per_magnetic_atom": -0.4}, {"order": "parallel spins", "energy_meV_per_magnetic_atom": 0}]}, "ground_state": {"method": "r²SCAN", "program": "dft", "energy_above_hull_meV_per_atom": 9}, "notes_on_the_results": {"notes": ["By their coarse meshes of k-points, the list's energies can be several meV off.", "Spins are opposed in all of the Rh–Rh pairs at 5.09 Å and in none at 5.11 Å. The spins form alternating (001) layers, 4.8 Å apart.", "This is the lowest state found from seven collinear starts. The list's distances and energies, per Rh, are from rougher runs with fewer k-points, on the structure relaxed from parallel spins. With the full k-points, and relaxed only where that promised a gain, this state lies 2.5 meV per Rh below parallel spins. Relaxing this order promised next to no gain, so its structure is the one to which the parallel start relaxed. The list leaves out further states, from +2.3 up.", "Without a U, the gap in r²SCAN of a compound with moments on an open d shell can be several times too narrow."]}}